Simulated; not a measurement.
{"formula": "C4H4CuO6", "space_group": "P2_12_12", "property": "band gap and magnetic moments under pressure", "method": {"name": "r²SCAN+rVV10, from cells of slightly less and more volume with the shape and atoms relaxed, at 0 K", "program": "dft", "known_error": "In our tests of r²SCAN on nine mostly stiff crystals without moments, the gap's dE/d ln V was on average 1.0 eV from the measured one and its dE/dP 7 meV per GPa, though a soft crystal's error per GPa can be many times that, and those tests say nothing of a magnet's slopes."}, "notes": ["The remaining notes are on the crystal's structure and ground state.", "r²SCAN binds monovalent Cu in oxides too weakly against divalent Cu and the metal, by about 0.1 eV for each Cu atom in our test against measurement. So it makes Cu₂O unstable against CuO and Cu, though the real one is stable.", "Without a U, the gap in r²SCAN+rVV10 of a compound with moments on an open d shell can be several times too narrow.", "r²SCAN+rVV10 can choose the wrong magnetic order, or give one to a crystal that really has none."], "caution": "Some of these results are doubtful; see the notes after them.", "structure": {"cell": {"a": 4.928, "b": 11.691, "c": 8.921}, "sites": [["Cu", "4c", 0.0785, 0.2125, 0.2541], ["H", "4c", 0.1567, 0.917, 0.9], ["H", "4c", 0.164, 0.3613, 0.891], ["H", "4c", 0.2213, 0.0515, 0.6227], ["H", "4c", 0.2473, 0.9903, 0.3365], ["C", "4c", 0.0278, 0.9355, 0.9967], ["C", "4c", 0.0965, 0.8435, 0.5393], ["C", "4c", 0.09, 0.0534, 0.524], ["C", "4c", 0.2373, 0.1298, 0.9761], ["O", "4c", 0.1425, 0.6228, 0.1442], ["O", "4c", 0.1599, 0.7847, 0.4259], ["O", "4c", 0.1622, 0.8998, 0.1332], ["O", "4c", 0.1715, 0.687, 0.9105], ["O", "4c", 0.1888, 0.8305, 0.6688], ["O", "4c", 0.2446, 0.0625, 0.3901]], "relaxed_in": "r²SCAN+rVV10", "starting_structure": "a measured one from the Crystallography Open Database"}, "values": {"gap_slope_with_pressure_meV_per_GPa": -31.3, "gap_slope_with_log_volume_eV": 1.47, "least_direct_gap_slope_with_log_volume_eV": 1.54, "log_moment_slope_with_log_volume": 0.0, "hydrostatic_bulk_modulus_GPa": 47.0}, "ground_state": {"method": "r²SCAN+rVV10", "program": "dft", "energy_above_hull_meV_per_atom": 160, "band_gap_eV": 1.32, "magnetic_order": "ferromagnetic", "kind_of_order_is_decided_in_this_method": false}, "notes_on_the_results": {"notes": ["With 2% less and more volume (steps of 0.02 in ln V), and the shape and atoms relaxed, in the same magnetic order, the pressure changes by +1.01 and −0.87 GPa, which is a bulk modulus of 47.0 GPa. Each 1% of volume changes a by 0.52%, b by 0.22% and c by 0.26%.", "The r²SCAN+rVV10 gap changes by −28 meV when squeezed and by +31 meV when stretched, so dE/d ln V is 1.47 eV and dE/dP is −31.3 meV per GPa.", "The least direct gap changes by −29 meV when squeezed and by +32 meV when stretched, so its dE/d ln V is 1.54 eV and its dE/dP is −32.8 meV per GPa.", "The integral of the spin density's size, which is 0.07 μB per atom, changes by 0.00% when squeezed and by +0.01% when stretched, so d ln m/d ln V is 0.00. The net moment doesn't change.", "A small strain leads to a lower energy, so the structure may be unstable, and these results are for it with its symmetry kept.", "The remaining notes are on the crystal's structure and ground state.", "The magnetic order is undecided, since the lowest states are too close to rank with confidence.", "The gap depends on the order: in r²SCAN+rVV10 and on the same k-points, another state, with opposed spins and no net moment, has a gap that is 0.12 eV wider."]}, "run_times": {"this_property": ["r²SCAN+rVV10 relaxation in a fixed cell, 6 runs (60 atoms, 90 k-points, spin-polarised): from 49 s (1 step) to 7.3 min (8 steps) on 16 vCPUs, summing to 23 min.", "r²SCAN+rVV10 single point with band energies, 3 runs (60 atoms, 90 k-points, bands at 24 k-points, spin-polarised): 41 to 99 s each on 16 vCPUs, summing to 3.0 min.", "Together these used 6.9 vCPU-hours."]}}